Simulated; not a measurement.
{"formula": "AgMoF6", "space_group": "P-1", "property": "band gap and magnetic moments under pressure", "method": {"name": "r²SCAN+U (U = 2.7 eV on Mo), from cells of slightly less and more volume with the shape and atoms relaxed, at 0 K", "program": "dft", "known_error": "In our tests of r²SCAN on nine mostly stiff crystals without moments, the gap's dE/d ln V was on average 1.0 eV from the measured one and its dE/dP 7 meV per GPa, though a soft crystal's error per GPa can be many times that, and those tests say nothing of a magnet's slopes."}, "notes": ["The remaining notes are on the crystal's structure and ground state.", "The gap in r²SCAN+U may be too narrow, but a U on Mo or W can also open a gap in a crystal that is really a metal.", "r²SCAN+U can choose the wrong magnetic order, or give one to a crystal that really has none.", "A U can give moments to a compound with one d electron that really has none, as it does the metal SrVO₃, and VO₂, whose ions really pair."], "caution": "The crystal's structure or ground state is in some doubt; see the notes after the results.", "structure": {"cell": {"a": 5.108, "b": 5.257, "c": 6.091, "alpha": 116.05, "beta": 90.23, "gamma": 118.69}, "sites": [["Ag", "1a", 0, 0, 0], ["Mo", "1f", 0.5, 0, 0.5], ["F", "2i", 0.122, 0.8403, 0.2884], ["F", "2i", 0.287, 0.8503, 0.7178], ["F", "2i", 0.4366, 0.5746, 0.2909]], "relaxed_in": "r²SCAN+U (U = 2.7 eV on Mo)", "starting_structure": "a guess, made by putting other elements into another crystal's structure, and relaxing or resizing it with learned potentials"}, "values": {"gap_slope_with_pressure_meV_per_GPa": -92.7, "gap_slope_with_log_volume_eV": 1.26, "least_direct_gap_slope_with_log_volume_eV": 1.06, "log_moment_slope_with_log_volume": -0.06, "hydrostatic_bulk_modulus_GPa": 13.6}, "ground_state": {"method": "r²SCAN+U", "program": "dft", "energy_above_hull_meV_per_atom": 0, "band_gap_eV": 1.13, "magnetic_order": "ferromagnetic", "kind_of_order_is_decided_in_this_method": false}, "notes_on_the_results": {"notes": ["With 2% less and more volume (steps of 0.02 in ln V), and the shape and atoms relaxed, in the same magnetic order, the pressure changes by +0.31 and −0.24 GPa, which is a bulk modulus of 13.6 GPa. Each 1% of volume changes a by 0.47%, b by 0.35% and c by 0.20%, and the angles too.", "The r²SCAN+U gap changes by −25 meV when squeezed and by +25 meV when stretched, so dE/d ln V is 1.26 eV and dE/dP is −92.7 meV per GPa.", "The least direct gap changes by −21 meV when squeezed and by +21 meV when stretched, so its dE/d ln V is 1.06 eV and its dE/dP is −78.3 meV per GPa.", "The integral of the spin density's size, which is 0.14 μB per atom, changes by +0.12% when squeezed and by −0.12% when stretched, so d ln m/d ln V is −0.06. The net moment doesn't change.", "The remaining notes are on the crystal's structure and ground state.", "The magnetic order is undecided, since the lowest states are too close to rank with confidence.", "The gap depends on the order: in r²SCAN+U and on the same k-points, another state, with opposed spins and no net moment, has a gap that is 0.24 eV wider."]}, "run_times": {"this_property": ["r²SCAN+U relaxation in a fixed cell, 11 runs (8 atoms, 324 k-points, spin-polarised): from 20 s (1 step) to 76 s (6 steps) on 16 vCPUs (AMD EPYC), summing to 8.3 min.", "r²SCAN+U single point with band energies, 3 runs (8 atoms, 324 k-points, bands at 132 k-points, spin-polarised): 20 to 23 s each on 16 vCPUs (AMD EPYC), summing to 64 s.", "Together these used 2.5 vCPU-hours."]}}